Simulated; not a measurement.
{"formula": "AuIrS2", "space_group": "C2/c", "property": "Mössbauer parameters", "of": {"nucleus": "193Ir"}, "method": {"name": "r²SCAN", "program": "dft", "known_error": "These runs use's own PAW data, which differ from the ground state's."}, "notes": ["Spin–orbit coupling is left out, which can move the gradients at and beside Au and Ir. In our tests it moved some heavy elements' by next to nothing, and Bi's in Bi₂Se₃ by over half."], "structure": {"cell": {"a": 14.02, "b": 3.579, "c": 6.227, "beta": 107.12}, "sites": [["Au", "4a", 0, 0, 0], ["Ir", "4c", 0.25, 0.25, 0], ["S", "8f", 0.1629, 0.2378, 0.611]], "relaxed_in": "r²SCAN", "starting_structure": "a calculated one from the Alexandria database"}, "values": {"sites": {"Ir": {"isomer_shift_mm_per_s": -0.48, "quadrupole_splitting_mm_per_s": 3.47, "Vzz_1e21_V_per_m2": 20.7, "asymmetry": 0.74, "Vzz_axis": "at 80° to its shortest bond (to S)"}}}, "ground_state": {"method": "r²SCAN", "program": "dft", "energy_above_hull_meV_per_atom": 80, "magnetic_order": "none"}, "notes_on_the_results": {"notes": ["The parameters are for atoms at rest. Velocities are for the γ ray of 73 keV. The splitting has the sign of eQVzz, for the ground level's tabulated quadrupole moment Q of +751 mb (Stone, IAEA, INDC(NDS)-0833, 2021).", "By Löwdin's projections in the DFT code, Ir's d orbitals hold 7.85 electrons, and dxy + dx²−y² − (dxz + dyz)/2 − dz² is 0.00, with z along the axis of Vzz. These counts move charge from anions to cations, so they compare only between sites with like neighbours, and to about 0.03 electron. A positive imbalance makes Vzz more positive, but uneven p orbitals, which aren't counted, often outweigh it.", "The isomer shift is against Ir metal, from the density at the nucleus by a straight line that is fitted to the measured shifts of 7 sites. So few sites make the known error itself unsure, and five of them are complex ions, which we calculated in salts of our own choice.", "The remaining notes are on the crystal's structure and ground state.", "The crystal lies 80 meV per atom above another structure of this formula, one from OQMD in space group R-3m.", "At its size, the gap in r²SCAN is typically 20 to 40% too narrow, by our tests, and can be under half the real one."]}, "run_times": {"this_property": ["r²SCAN single point with electric field gradients (8 atoms, 288 k-points): 34 s on 4 vCPUs (Intel Xeon).", "r²SCAN single point (8 atoms, 288 k-points): 33 s on 4 vCPUs (Intel Xeon).", "Together these used 4.5 vCPU-minutes."]}}